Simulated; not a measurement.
{"formula": "SrPaMoO6", "space_group": "P-31c", "property": "refractive index and optical absorption", "method": {"name": "r²SCAN by independent particles, moved to HSE06's gap, without excitons, local fields, phonons or spin–orbit coupling", "program": "dft", "known_error": "We have no test on magnets, and in our tests on 54 other crystals with direct gaps over 1.2 eV, it missed the refractive index measured below the gap by 3% on average."}, "notes": ["Spin–orbit coupling, which is left out, may change the gap and this spectrum.", "The onsets share the error of HSE06's gap. In our one test on a magnet of a 4d or 5d metal HSE06's gap was about 2 eV wider than the measured one, and in 44 magnetic insulators of 3d metals it missed by 0.7 eV on average.", "Coordinates of k are in the reciprocal axes of the conventional cell.", "The remaining notes are on the crystal's structure and ground state.", "Few compounds of Pa have been made, so a missing competing phase is likelier than usual.", "r²SCAN can choose the wrong magnetic order, or give one to a crystal that really has none."], "caution": "Some of these results are doubtful; see the notes after them.", "structure": {"cell": {"a": 5.614, "c": 10.202}, "sites": [["Sr", "2b", 0, 0, 0], ["Pa", "2c", "1/3", "2/3", 0.25], ["Mo", "2d", "2/3", "1/3", 0.25], ["O", "12i", 0.0262, 0.383, 0.6458]], "relaxed_in": "r²SCAN", "starting_structure": "a calculated one from the Alexandria database"}, "values": {"refractive_index_at_long_wavelengths": 2.14, "electronic_permittivity": 4.59, "refractive_index_at_589_nm": 2.0, "refractive_index_at_589_nm_by_polarisation": {"across c": 2.15, "along c": 1.66}, "birefringence_at_long_wavelengths": 0.27, "birefringence_at_589_nm": 0.484, "abbe_number": null, "onset_of_direct_absorption_at_1_per_μm_eV": 1.53, "onset_above_band_gap_eV": 0.0, "onset_of_direct_absorption_at_10_per_μm_eV": 3.26, "direct_absorption_at_589_nm_per_μm": 3.0, "efficiency_of_an_ideal_solar_cell_0.5_μm_thick_by_direct_absorption_percent": 21.1}, "ground_state": {"method": "r²SCAN", "program": "dft", "energy_above_hull_meV_per_atom": 174, "magnetic_order": "ferromagnetic", "kind_of_order_is_decided_in_this_method": false}, "notes_on_the_results": {"notes": ["Every transition is moved up by 1.23 eV, which makes the least direct gap 1.53 eV, as in HSE06. That is also its band gap.", "The transition across r²SCAN's least direct gap, at a point near k = (0.33, 0.33, 0.41), is weak: its Kane energy 2|p|²/m is 0.02 eV, as a mean over polarisations (0.02 across c and 0.00 along c). That is summed over the 2 transitions within about 0.03 eV of the lowest. The first transition at that point whose mean Kane energy is 1 eV or more lies 2.95 eV higher.", "Some polarisation reaches 1 per μm at 1.53 eV, and at 1.64 eV all of them do, a spread of 0.11 eV. By axis, it is first reached at 1.53 eV across c and 1.64 eV along c.", "Up to 9 eV, the mean ε₂, smoothed by 0.1 eV, has 6 peaks, of which the lowest in energy and the most prominent are 1.2 at 1.9 eV, 2.0 at 3.3 eV, 4.3 at 4.9 eV and 4.5 at 5.8 eV.", "Light of 589 nm lies above the direct gap, so the index there is the real part of a complex one, which we haven't tested and which can change fast with the wavelength. The mean index doesn't rise from 656 nm to 486, where it is 2.38 and 2.17, so it has no Abbe number.", "Sunlight (AM1.5G) offers 28.0 mA/cm² above the band gap of 1.53 eV, of which a film 500 nm thick on a mirror, with no reflection at its front, absorbs 18.8. With only the radiative loss of a perfect absorber with that gap, a film's efficiency would be 21.1%. That is as uncertain as the absorption near the edge.", "The shift exceeds the gap that it corrects, so the strength of the absorption near the edge is uncertain. Where that absorption is strong, the index is uncertain too, even at long wavelengths. In a magnet one shift for all transitions is crude, and those within an ion's own shell, which colour many such crystals, are missing. With Pa, spin–orbit coupling could lower the edge by anything from almost nothing to about 1.2 eV, and no value from this spectrum is corrected for that. If p, d or f levels of Pa form a band edge, spin–orbit coupling mixes them, which can brighten a weak or forbidden transition, though not one that parity forbids, and can shrink the spread between polarisations. r²SCAN misplaces the f levels of Pa, so the transitions from or to them are unreliable.", "HSE06 can hold up moments and open a false gap in a compound of a 4d or 5d metal that is really a metal, as many ruthenates and molybdates are.", "The remaining notes are on the crystal's structure and ground state.", "The magnetic order is undecided, since the lowest states are too close to rank with confidence.", "Without a U, the gap in r²SCAN of a compound with moments on an open d shell can be several times too narrow."]}, "run_times": {"this_property": ["HSE06 single point with band energies (18 atoms, 32 k-points, bands at 3 k-points, spin-polarised): 2.4 min on 16 vCPUs (Intel Xeon).", "r²SCAN single point with independent-particle optics, 2 runs (18 atoms, 196 k-points, spin-polarised): 36 s (1 k-point for the optics, 66 empty bands) and 12 min (102 empty bands, k·p interpolation between the k-points) on 16 vCPUs (Intel Xeon).", "Together these used 4.0 vCPU-hours."]}}